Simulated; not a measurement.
{"formula": "Ba3Mg2", "space_group": "P-3m1", "property": "orbital make-up of the electronic states", "method": {"name": "r²SCAN, with Löwdin's projections of the states", "program": "our DFT code", "known_error": "In our tests on 61 crystals, our DFT code and VASP agreed within 0.05 eV on a centre and 1 point on a share nine times in ten, but another choice of orbitals often changes a share by 10 to 60% of itself, and typically moves a centre by 0.1 eV, or by 0.3 for an early metal's d and 0.7 for a metal's p."}, "notes": ["Our DFT code projects the states on free atoms' orbitals, made orthogonal by Löwdin's method, and our own script averages over energy, so counts and shares are approximate.", "A shell's centre is the mean energy of the middle 80% of its filled states, over all its element's atoms, and its marks are the means around their 10% and 90% points. Its count includes its share of the bonds, so a formally empty shell has one too.", "Energies are from the Fermi level, and states are counted down to −17 eV. A shell may have gaps between its marks, so its centre is a mean and needn't be a level. Weight in a distant band can pull a mark far out, and the centre too.", "Densities of states are of both spins, and are converged to about 5%, except beside narrow peaks and in dips. Those at the Fermi level are averaged over about 0.1 eV, so beside a steep edge they take in its tail.", "The rest of the states lies in shells that aren't named, such as most elements' outer s, or in no orbital, as between the atoms. Most metals' empty p shells aren't projected on, so their neighbours' counts and shares take in part of that weight.", "The empty d shell of Ba is projected on for the shares, and not for the counts.", "The d shell of Ba is wide enough to take in part of the neighbours' states, so its weight at the Fermi level can be too high.", "These states are calculated without spin–orbit coupling, which would split Ba 5p."], "caution": "The crystal's structure or ground state is in some doubt; see the notes after the results.", "structure": {"cell": {"a": 6.134, "c": 7.592}, "sites": [["Ba", "1a", 0, 0, 0], ["Ba", "2d", "1/3", "2/3", 0.3424], ["Mg", "2d", "1/3", "2/3", 0.8671]], "relaxed_in": "r²SCAN", "starting_structure": "a calculated one from the Alexandria database"}, "values": {"filled_shells": {"Ba 5p": {"electrons_per_atom": 6.0, "centre_eV": -14.59, "lower_mark_eV": -14.8, "upper_mark_eV": -14.3}}, "states_at_the_fermi_level_per_eV_per_atom": 1.01, "mean_states_per_eV_per_atom_in_ranges_from_the_fermi_level": {"−1.5 to 0 eV": 0.8, "−0.3 to 0 eV": 1.33, "0 to 0.3 eV": 0.92, "0 to 1.5 eV": 1.13}, "shares_at_the_fermi_level_percent": {"Ba 5d": 66, "the rest": 34}, "states_at_the_fermi_level_per_eV_per_atom_of_its_element": {"Ba 5d": 1.11}}, "ground_state": {"method": "r²SCAN", "program": "our DFT code", "energy_above_hull_meV_per_atom": 79, "magnetic_order": "ferromagnetic", "kind_of_order_is_decided_in_this_method": false}, "notes_on_the_results": {"notes": ["Within 1.5 eV of the Fermi level the density of states, per eV and atom and averaged over about 0.1 eV, is highest (1.63) at +0.70 eV. It stays above half of that from −0.58 to +1.33 eV. Within 1.5 eV of the Fermi level it is lowest (0.054) at the lower end of that range.", "The remaining notes are on the crystal's structure and ground state.", "Another structure of this formula, one from Alexandria in space group P4/mmm, lies 58 meV per atom below the crystal.", "The magnetic order is undecided, since a rougher run with opposed spins, which are slight within the atomic spheres, ended near or below parallel spins and wasn't followed up. DFT often gives a metal weak moments that the real one lacks, so this one's may not be real."]}, "run_times": {"this_property": ["Our DFT code, r²SCAN single point with density of states, 2 runs (5 atoms, 245 k-points, 1,521-point k-mesh for the density of states, spin-polarised): 22 to 52 s each on 16 vCPUs (Intel Xeon).", "Of these, the runs added for the analysis of the shells (methods run: r²SCAN) used 5.9 vCPU-minutes.", "Of these, the runs added for the analysis of the Fermi level (methods run: r²SCAN) used 14 vCPU-minutes.", "A calculation may also rest on runs that weren't added for it."]}}